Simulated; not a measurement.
{"material": "amorphous SiO₂/largely crystalline HfO₂ with an oxide layer of 50% Al and 50% La", "family": "dipole layers between amorphous silica and largely crystalline hafnia", "design": {"dopant": "Al", "codopant": "La", "share": 50}, "added_cations_1e14_per_cm2": {"Al": 3.63, "La": 3.63}, "method": "Learned potentials made this structure. NEP89 quenched the two films, and PET-MAD relaxed them, and then, with every mass set to 25 u, melted the middle of the stack at 5000 K, held it at 3200 K for 4.5 ps, cooled it to 1400 K in 9 ps and then to 100 K, and relaxed it. r²SCAN at 500 eV (PAW, Γ point, dipole correction) then relaxed it for up to 12 steps, towards 0.12 eV/Å. Atoms tagged 0 stayed where the potentials put them, and those tagged 2 moved as one body. The undoped stacks' and crystalline oxides' values were calculated beforehand in the DFT code, with the same PAW files. A threshold shift is the vacuum step of a blank, which is the same stack with a layer of HfO₂, less this stack's.", "check_against_measurements": "This method missed its check: for six elements, differences between mean shifts were 0.32 V off, where 0.25 was allowed and predicting no change gives 0.44. That supports a large change's direction, and not its size. The other quantities are unchecked. Measured with Al alone, in other stacks: +40 mV for each 10¹⁴/cm² (Suarez-Segovia et al., IEEE Electron Device Letters), and +0.12 V for 0.56 nm of its oxide (Zheng et al., IEEE Transactions on Electron Devices, 2022).", "limits": "There is no silicon channel, gate metal or fixed charge, and the layer was put at the interface by hand. The potentials have no explicit long-range electrostatics. PET-MAD's energies favour large dipoles more than r²SCAN's do, so it probably exaggerates differences between layers. The slab's free faces can set its gap. The melt's height is fixed by an assumed volume for each oxide, which the added thickness mostly repeats.", "note": "This is one small glass. Its step scatters from glass to glass by 0.6 to 1.2 V, depending on the layer, so only the mean of many is a prediction. A state's shares are as the DFT code divides it among the atoms, and another division would give other shares.", "zero_of_the_shifts": "The blank only adds HfO₂ to HfO₂, which should shift nothing, yet its vacuum step lies 0.26 ± 0.05 V from that of the stack with no layer, for an unknown cause. So the zero of these shifts is unsure by about that much, and those from the blank were mostly more negative than the measured ones.", "threshold_shift_of_all_cells_V": {"mean": -0.405, "standard_error": 0.08, "cells": 128, "mean_from_the_stack_with_no_layer": -0.14}, "r2SCAN": {"vacuum_step_hafnia_less_silica_eV": -0.826, "slab_gap_eV": 4.284, "highest_filled_state_shares": {"O": 0.94, "Si": 0.0, "Hf": 0.03, "La": 0.01, "Al": 0.01}, "lowest_empty_state_shares": {"O": 0.42, "Si": 0.0, "Hf": 0.54, "La": 0.03, "Al": 0.0}, "threshold_shift_V": -0.403, "largest_force_left_eV_per_angstrom": 0.035, "dopants": {"Al": {"effective_coordination_number": 4.35, "oxygen_bond_angstrom": 1.809, "share_of_its_oxygens_on_Si": 0.06, "share_of_its_oxygens_on_Hf": 0.88}, "La": {"effective_coordination_number": 5.59, "oxygen_bond_angstrom": 2.486, "share_of_its_oxygens_on_Si": 0.05, "share_of_its_oxygens_on_Hf": 0.9}}, "Si_O_Si_bridges": 46, "oxygens_on_one_Si": 4, "O_O_bonds": 0}, "structure_from_the_learned_potentials": {"cell_angstrom": [10.5, 10.5, 29.0], "elements": "O Si O O Si Si O O O O O Si O Si O Si O O Si O O O O Si Si O Si O Si O Si O O O Si Si O O Si O O O Si O Si O Si Si Si O O O Si Si O O O Si O O O O O O O Si O O O O O O O O O Hf Hf O O O O O O O O Hf O O O O O O O Hf O O O O O O Hf Hf O O O O Hf O Hf Hf O O O Hf Hf O O O O Hf O O O Hf O Hf O O O Hf Hf Hf O Hf O Hf O Hf Hf Hf Hf O O Hf O O O La Al La O O O La La O O O O Al Al Al O O", "tags": "10000011001001100010110110111100101010111001000100110000111000100000101021221112222212211222121221111221111112211112122111212222222222111122111111111111111111111111", "positions_angstrom": [[8.381, 9.529, 9.628], [5.124, 1.172, 6.225], [5.323, 3.706, 8.563], [8.865, 1.651, 5.928], [7.66, 2.62, 6.447], [10.136, 1.412, 6.898], [7.152, 1.978, 12.433], [3.446, 0.62, 10.361], [8.237, 4.099, 6.195], [4.528, 6.225, 8.569], [10.495, 8.645, 12.332], [8.641, 9.618, 8.055], [7.549, 8.554, 5.204], [3.169, 1.157, 11.865], [2.855, 2.749, 12.001], [0.167, 6.698, 8.589], [8.772, 8.165, 7.353], [3.753, 8.69, 9.03], [2.804, 9.941, 9.436], [9.89, 0.076, 7.777], [9.653, 4.318, 10.168], [4.658, 0.956, 12.548], [0.75, 8.021, 7.793], [9.208, 7.668, 12.513], [1.517, 9.234, 12.123], [2.434, 0.303, 8.089], [7.238, 8.864, 10.559], [8.015, 7.803, 11.456], [2.177, 3.695, 10.862], [3.305, 4.346, 9.944], [5.025, 7.752, 8.614], [9.002, 6.321, 5.385], [5.965, 1.76, 10.262], [10.246, 2.674, 7.927], [8.802, 1.862, 12.355], [6.013, 2.256, 8.76], [9.032, 0.514, 13.209], [3.163, 4.462, 7.166], [10.133, 2.825, 9.65], [1.307, 4.884, 11.542], [6.524, 9.989, 11.477], [3.552, 1.296, 5.845], [1.809, 5.321, 6.864], [1.923, 0.32, 12.495], [9.44, 5.14, 6.413], [1.423, 5.681, 8.417], [2.34, 0.419, 6.479], [10.359, 5.46, 11.092], [8.935, 7.883, 5.745], [7.305, 10.165, 7.331], [1.734, 9.236, 10.477], [9.394, 3.179, 13.115], [4.047, 4.688, 8.558], [1.264, 8.144, 6.244], [5.156, 1.198, 7.863], [0.493, 4.634, 6.143], [6.174, 8.012, 9.708], [6.075, 1.037, 11.701], [9.315, 1.858, 10.73], [9.471, 5.82, 7.891], [0.996, 1.225, 6.073], [10.416, 8.448, 5.34], [9.698, 6.091, 12.443], [2.024, 6.709, 5.997], [6.22, 2.295, 5.735], [6.49, 9.203, 6.282], [7.465, 2.416, 8.051], [5.609, 8.139, 7.138], [10.409, 6.818, 10.162], [2.268, 9.375, 5.957], [1.213, 2.712, 10.015], [5.518, 10.246, 5.548], [4.558, 5.031, 23.746], [0.512, 1.683, 20.197], [7.042, 10.279, 21.979], [8.517, 3.28, 23.366], [6.956, 8.704, 18.194], [8.359, 3.206, 16.192], [9.31, 5.837, 15.363], [1.792, 3.276, 21.98], [4.56, 8.528, 23.743], [7.039, 3.281, 21.983], [9.764, 3.288, 21.778], [4.56, 1.53, 23.743], [7.379, 6.776, 18.32], [5.927, 5.031, 22.273], [4.517, 10.282, 21.786], [2.108, 6.632, 18.803], [8.502, 0.666, 16.408], [1.792, 6.776, 21.982], [2.118, 1.524, 23.793], [9.812, 1.532, 23.732], [2.47, 3.157, 17.423], [0.678, 5.027, 22.265], [5.629, 5.098, 20.161], [7.372, 8.531, 23.794], [2.117, 5.024, 23.795], [3.451, 8.72, 19.331], [6.357, 10.485, 14.844], [0.636, 0.003, 17.947], [1.143, 0.269, 15.968], [0.682, 8.526, 22.263], [4.513, 6.782, 21.788], [1.208, 4.567, 14.938], [5.911, 8.755, 20.039], [0.561, 8.722, 20.027], [9.76, 3.937, 14.92], [8.121, 4.664, 19.289], [2.585, 3.201, 15.536], [0.682, 1.526, 22.262], [7.372, 1.529, 23.793], [2.439, 9.212, 16.437], [10.485, 9.515, 15.077], [1.715, 8.542, 18.289], [1.73, 3.161, 19.218], [2.118, 8.528, 23.794], [0.289, 7.514, 17.27], [7.041, 6.779, 21.984], [1.794, 10.277, 21.977], [8.362, 9.947, 14.855], [10.408, 3.227, 18.12], [4.902, 6.085, 17.863], [9.81, 5.032, 23.739], [4.616, 10.366, 19.617], [9.812, 8.528, 23.734], [8.518, 6.778, 23.367], [4.512, 3.285, 21.788], [9.765, 6.781, 21.778], [7.37, 5.029, 23.796], [3.263, 3.276, 23.372], [8.518, 10.278, 23.364], [5.929, 1.529, 22.272], [9.768, 10.28, 21.778], [3.264, 10.276, 23.37], [8.606, 9.08, 19.092], [4.789, 3.155, 19.664], [5.84, 1.495, 20.201], [3.876, 6.46, 19.568], [3.264, 6.776, 23.372], [5.93, 8.53, 22.271], [9.924, 10.453, 19.596], [3.18, 4.481, 19.753], [8.714, 1.504, 18.848], [9.273, 3.243, 19.79], [4.278, 4.158, 15.532], [5.929, 3.537, 18.056], [3.65, 7.067, 15.419], [1.141, 7.143, 15.175], [9.417, 2.059, 17.113], [6.365, 1.844, 16.353], [2.852, 1.175, 15.215], [6.388, 6.105, 15.428], [7.702, 8.457, 16.266], [4.187, 9.234, 14.802], [9.666, 6.635, 19.162], [2.439, 8.443, 13.198], [3.339, 1.687, 19.46], [8.484, 7.936, 13.942], [0.254, 2.133, 15.785], [7.892, 6.899, 15.387], [4.78, 5.822, 15.999], [6.529, 5.226, 18.575], [0.4, 4.658, 20.115], [5.596, 10.314, 17.825]]}, "structure_after_r2SCAN": {"cell_angstrom": [10.5, 10.5, 29.0], "elements": "O Si O O Si Si O O O O O Si O Si O Si O O Si O O O O Si Si O Si O Si O Si O O O Si Si O O Si O O O Si O Si O Si Si Si O O O Si Si O O O Si O O O O O O O Si O O O O O O O O O Hf Hf O O O O O O O O Hf O O O O O O O Hf O O O O O O Hf Hf O O O O Hf O Hf Hf O O O Hf Hf O O O O Hf O O O Hf O Hf O O O Hf Hf Hf O Hf O Hf O Hf Hf Hf Hf O O Hf O O O La Al La O O O La La O O O O Al Al Al O O", "tags": "10000011001001100010110110111100101010111001000100110000111000100000101021221112222212211222121221111221111112211112122111212222222222111122111111111111111111111111", "positions_angstrom": [[8.393, 9.534, 9.621], [5.124, 1.172, 6.225], [5.323, 3.706, 8.563], [8.865, 1.651, 5.928], [7.66, 2.62, 6.447], [10.136, 1.412, 6.898], [7.326, 1.933, 12.398], [3.521, 0.618, 10.358], [8.237, 4.099, 6.195], [4.528, 6.225, 8.569], [10.699, 8.488, 12.269], [8.641, 9.618, 8.055], [7.549, 8.554, 5.204], [3.273, 1.13, 11.882], [2.935, 2.725, 12.002], [0.167, 6.698, 8.589], [8.772, 8.165, 7.353], [3.753, 8.69, 9.03], [2.842, 9.967, 9.427], [9.89, 0.076, 7.777], [9.706, 4.285, 10.109], [4.786, 0.948, 12.518], [0.75, 8.021, 7.793], [9.354, 7.597, 12.408], [1.659, 9.202, 12.061], [2.434, 0.303, 8.089], [7.283, 8.823, 10.55], [8.113, 7.766, 11.401], [2.228, 3.653, 10.863], [3.332, 4.337, 9.945], [5.025, 7.752, 8.614], [9.002, 6.321, 5.385], [6.041, 1.744, 10.255], [10.246, 2.674, 7.927], [8.978, 1.827, 12.243], [6.013, 2.256, 8.76], [9.307, 0.446, 12.978], [3.163, 4.462, 7.166], [10.198, 2.802, 9.61], [1.353, 4.849, 11.519], [6.582, 9.945, 11.483], [3.552, 1.296, 5.845], [1.809, 5.321, 6.864], [2.017, 0.291, 12.488], [9.44, 5.14, 6.413], [1.423, 5.681, 8.417], [2.34, 0.419, 6.479], [10.405, 5.398, 11.049], [8.935, 7.883, 5.745], [7.305, 10.165, 7.331], [1.735, 9.29, 10.414], [9.633, 3.128, 12.967], [4.047, 4.688, 8.558], [1.264, 8.144, 6.244], [5.156, 1.198, 7.863], [0.493, 4.634, 6.143], [6.187, 8.0, 9.707], [6.209, 1.019, 11.688], [9.362, 1.809, 10.604], [9.471, 5.82, 7.891], [0.996, 1.225, 6.073], [10.416, 8.448, 5.34], [9.713, 5.989, 12.386], [2.024, 6.709, 5.997], [6.22, 2.295, 5.735], [6.49, 9.203, 6.282], [7.465, 2.416, 8.051], [5.609, 8.139, 7.138], [10.434, 6.79, 10.16], [2.268, 9.375, 5.957], [1.273, 2.678, 10.0], [5.518, 10.246, 5.548], [5.248, 5.093, 23.483], [1.196, 1.737, 19.93], [7.733, 10.342, 21.716], [9.208, 3.342, 23.103], [7.58, 8.782, 18.046], [8.893, 3.275, 16.017], [9.823, 5.886, 15.218], [2.483, 3.339, 21.717], [5.25, 8.591, 23.48], [7.73, 3.343, 21.72], [10.455, 3.351, 21.515], [5.251, 1.592, 23.48], [7.985, 6.832, 18.067], [6.618, 5.093, 22.01], [5.208, 10.344, 21.523], [2.737, 6.702, 18.554], [8.972, 0.74, 16.188], [2.483, 6.839, 21.719], [2.808, 1.587, 23.53], [10.503, 1.594, 23.469], [3.058, 3.176, 17.103], [1.369, 5.089, 22.002], [6.283, 5.154, 19.897], [8.062, 8.593, 23.531], [2.807, 5.087, 23.532], [4.102, 8.798, 19.017], [6.791, 10.458, 14.654], [1.242, 0.049, 17.653], [1.652, 0.295, 15.653], [1.372, 8.588, 22.0], [5.204, 6.844, 21.525], [1.676, 4.588, 14.655], [6.533, 8.801, 19.83], [1.248, 8.798, 19.765], [10.217, 3.984, 14.697], [8.748, 4.703, 19.018], [3.084, 3.232, 15.212], [1.373, 1.588, 21.999], [8.063, 1.591, 23.53], [2.974, 9.253, 16.109], [10.928, 9.545, 14.83], [2.356, 8.602, 18.009], [2.361, 3.215, 18.907], [2.808, 8.59, 23.531], [0.89, 7.575, 17.052], [7.732, 6.842, 21.721], [2.485, 10.34, 21.714], [8.816, 9.939, 14.706], [11.019, 3.27, 17.843], [5.482, 6.113, 17.61], [10.501, 5.094, 23.476], [5.23, 10.45, 19.376], [10.503, 8.59, 23.471], [9.209, 6.84, 23.104], [5.203, 3.347, 21.525], [10.456, 6.843, 21.515], [8.061, 5.092, 23.533], [3.953, 3.338, 23.109], [9.209, 10.34, 23.101], [6.62, 1.591, 22.009], [10.459, 10.343, 21.515], [3.955, 10.338, 23.106], [9.254, 9.13, 18.908], [5.434, 3.218, 19.423], [6.493, 1.564, 19.943], [4.501, 6.508, 19.316], [3.955, 6.838, 23.109], [6.621, 8.592, 22.008], [10.597, 10.507, 19.34], [3.815, 4.526, 19.47], [9.366, 1.552, 18.628], [9.924, 3.308, 19.537], [4.795, 4.162, 15.225], [6.523, 3.609, 17.785], [4.162, 7.03, 15.162], [1.647, 7.125, 14.939], [9.962, 2.1, 16.885], [6.864, 1.911, 16.105], [3.323, 1.228, 14.886], [6.906, 6.091, 15.247], [8.248, 8.5, 16.132], [4.716, 9.197, 14.526], [10.306, 6.697, 18.929], [2.725, 8.408, 12.974], [3.999, 1.739, 19.166], [8.724, 7.944, 13.836], [0.742, 2.156, 15.511], [8.381, 6.913, 15.317], [5.292, 5.805, 15.766], [7.159, 5.277, 18.304], [1.047, 4.706, 19.835], [6.243, 10.389, 17.63]]}, "run_times": ["melt and quench of 2 cells with the learned potential PET-MAD, 64 runs (164 atoms): 2,289 to 4,539 s each on 4 vCPUs (AMD EPYC, Intel Xeon).", "r²SCAN relaxation, 128 runs (164 atoms): 127 to 995 s each on 16 vCPUs (AMD EPYC, Intel Xeon).", "HSE06 single point, 4 runs (164 atoms): 463 to 758 s each on 16 vCPUs (AMD EPYC)."]}